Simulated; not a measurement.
{"formula": "RuSi", "space_group": "P2_13", "property": "a dopant's or impurity's charge states, levels and formation energy", "of": {"defect": "interstitial B"}, "series": ["Guests between the atoms in RuSi (P2_13)", "B between the atoms in different crystals"], "results": {"r²SCAN": {"method": {"name": "r²SCAN supercell at one k-point, searched from several starting structures in PBEsol, corrected for its size, and set against HSE06's band edges, with the energies of the states that are stable or nearly so from a larger supercell of 160 atoms at four k-points", "program": "VASP 6.6.1 for the supercells and the alignment of the band edges, and our DFT code for the host's permittivities, gap in HSE06 and competing phases, with our own scripts for the search, the relaxations and the size correction", "known_error": "As it's run here, against 10 measured levels of interstitials (all in Si or Ge), this method was 0.08 eV off on average, or 7% of the gap (18% at worst), where guessing mid-gap is 27% off. Any that it didn't find in the gap (2) count as at its edge. That passed our mark. For impurities of all sorts it missed our pass mark in Ge, since it lacked over a fifth of the levels and it often mistook the change from one guest to another: 29 levels were 24% of the gap off on average, and mostly too high. The tests of the method as it's run here weren't blind: the calculation, and our rules for which values count, were refined after results on those cases had been seen, though nothing was fitted to them. Formation energies were checked only for 8 interstitial 3d metals in Si, and were 0.43 eV (16%) from measured ones on average, and mostly too low.", "formation_energies": "They are VASP's, all lowered by 0.08 eV, which is our DFT code's difference from it on single points at a charge of +3, each with its own elements. That is because VASP's PAW files here are lighter."}, "values": {"host_band_gap_in_HSE06_eV": 0.74, "stable_charges": [3, 2, 1, 0], "transition_levels": [{"charges": "+3/+2", "rests_on": "a hydrogen-like model with r²SCAN's band mass", "above_valence_band_eV": 0.64, "below_conduction_band_eV": 0.1, "kind": "shallow donor"}, {"charges": "+2/+1", "rests_on": "a hydrogen-like model with r²SCAN's band mass", "above_valence_band_eV": 0.7, "below_conduction_band_eV": 0.05, "kind": "shallow donor"}, {"charges": "+1/0", "rests_on": "a hydrogen-like model with r²SCAN's band mass", "above_valence_band_eV": 0.73, "below_conduction_band_eV": 0.01, "kind": "shallow donor"}], "formation_energy_with_fermi_level_at_valence_band_top_eV": {"+3": 1.43, "+2": 2.07, "+1": 2.76, "0": 3.49}, "formation_energy_with_fermi_level_in_mid_gap_eV": 2.54, "growth_for_these_energies": {"favours_the_defect": "most", "chemical_potentials_from_elements_at_0_K_eV": {"B": -0.06}, "in_equilibrium_with": ["solid Ru₂SiB₂ from Alexandria", "solid Ru₂Si₃ from the Materials Project"]}}, "bader_charges": {"method": "Bader's partition of r²SCAN's density in our DFT code, on VASP's structures and spins, in units of e. They are usually much smaller than formal charges.", "by_the_cell's_charge": {"+3": {"guest": -1.09, "nearest_neighbours": [{"element": "Ru", "count": 4, "mean_charge": -0.52, "in_the_perfect_crystal": -0.77}, {"element": "Si", "count": 3, "mean_charge": 1.05, "in_the_perfect_crystal": 0.77}]}}}, "second_code": {"method": "Our DFT code repeated the stable states in r²SCAN as single points on VASP's structures and spins, with its own PAW files and its own energies of the elements. It then searched each for a lower electronic state, with the spin free and the atoms held. The structures, the band edges, any change in a larger supercell and any hydrogen-like estimate are taken from the first calculation, so those aren't checked.", "formation_energy_from_the_elements_in_mid_gap": {"VASP_eV": 2.56, "dft_eV": 2.48, "difference_as_percent": -3.1}, "search_by_charge": {"+3": "It found no state more than 0.05 eV lower."}}}, "HSE06": {"method": {"name": "HSE06 supercell at one k-point, with the atoms relaxed from where r²SCAN left them after a search in PBEsol, and corrected for its size, with r²SCAN's changes of energy in a larger supercell of 160 atoms at four k-points", "program": "Our DFT code, after the semilocal runs in VASP 6.6.1, with our own scripts for the search, the relaxations and the size correction", "known_error": "As it's run here, against 9 measured levels of interstitials (all in Si or Ge), this method was 0.13 eV off on average, or 12% of the gap (28% at worst), where guessing mid-gap is 26% off. Any that it didn't find in the gap (2) count as at its edge. That missed our pass mark, since it lacked over a fifth of the levels. It gave no value for 1 more. For impurities of all sorts it missed our pass mark in Ge, since it lacked over a fifth of the levels and it often mistook the change from one guest to another: 30 levels were 24% of the gap off on average, and mostly too high. The tests of the method as it's run here weren't blind: the calculation, and our rules for which values count, were refined after results on those cases had been seen, though nothing was fitted to them."}, "values": {"host_band_gap_eV": 0.74, "stable_charges": null, "transition_levels": [{"charges": "+3/+2", "above_valence_band_eV": 0.3, "below_conduction_band_eV": 0.44, "doubt": "One of its states may have a widely spread carrier, so it is less sure"}, {"charges": "+2/+1", "above_valence_band_eV": null, "below_conduction_band_eV": null}, {"charges": "+1/0", "above_valence_band_eV": null, "below_conduction_band_eV": null}]}}, "DD-RSH-CAM": {"method": {"name": "DD-RSH-CAM supercell at one k-point, with the atoms relaxed from where r²SCAN left them after a search in PBEsol, and corrected for its size, with r²SCAN's changes of energy in a larger supercell of 160 atoms at four k-points", "program": "Our DFT code, after the semilocal runs in VASP 6.6.1, with our own scripts for the search, the relaxations and the size correction", "known_error": "As it's run here, against 9 measured levels of interstitials (all in Si or Ge), this method was 0.23 eV off on average, or 20% of the gap (54% at worst), and mostly too high, where guessing mid-gap is 26% off. Any that it didn't find in the gap (2) count as at its edge. That missed our pass mark, since it lacked over a fifth of the levels. It gave no value for 1 more. For impurities of all sorts it missed our pass mark in Ge, since it lacked over a fifth of the levels and it often mistook the change from one guest to another: 30 levels were 23% of the gap off on average, and mostly too high. The tests of the method as it's run here weren't blind: the calculation, and our rules for which values count, were refined after results on those cases had been seen, though nothing was fitted to them."}, "values": {"host_band_gap_eV": 0.47, "stable_charges": null, "transition_levels": [{"charges": "+3/+2", "above_valence_band_eV": 0.11, "below_conduction_band_eV": 0.36, "doubt": "One of its states may have a widely spread carrier, so it is less sure"}, {"charges": "+2/+1", "above_valence_band_eV": null, "below_conduction_band_eV": null}, {"charges": "+1/0", "above_valence_band_eV": null, "below_conduction_band_eV": null}]}}}, "formation_energy_from_the_elements_in_mid_gap": {"about": "The guest comes from its element at 0 K, and any atom that it replaces returns to its own, so no compound limits their chemical potentials. The Fermi level is in the middle of HSE06's gap, and each method has its own lowest charge there. The elements have r²SCAN's structures and magnetic orders in each method, but for weak moments and moves worth under 0.05 eV, and any change that r²SCAN found in a larger supercell is added in each. Unless it's noted otherwise, the r²SCAN and rev-vdW-DF2 values are VASP's, shifted by our DFT code's difference from it on single points in r²SCAN. The HSE06 value comes from the same code and supercells as its levels, with no dispersion forces. The rev-vdW-DF2 value comes from single points in VASP on r²SCAN's structures and spins, at each charge within 0.5 eV of the lowest in r²SCAN. HSE06's and rev-vdW-DF2's formation energies haven't been checked against measurements.", "r²SCAN": {"program": "VASP, shifted towards our DFT code", "charge": 3, "energy_eV": 2.48}, "HSE06": {"no_value": "It isn't settled in this method."}, "rev-vdW-DF2": {"program": "VASP, shifted towards our DFT code", "charge": 3, "energy_eV": 2.54}, "agreement": {"on_the_sign": "they agree", "spread_eV": 0.06, "spread_as_percent_of_the_mean_size": 2}}, "explaining_quantities": {"about": "These are for the first supercell, and the charges that came out stable, except those whose energy is only an estimate. Each functional relaxes from the last one's structure, and stops once it's predicted to gain under 8 meV more (16 in r²SCAN, after its first step), so distances may be a few hundredths of an Å off its own minimum, or still the last one's. One k-point can split bonds that should be equal, by as much as 6% for a soft centre in a narrow gap, and so a splitting of that size doesn't show a real distortion. A guest's move off its site may be false too. Orbitals are Kohn–Sham ones at the supercell's one k-point, which misses the band edges, and count from that functional's own valence-band top with no correction for the cell's charge, so they aren't transition levels. The nearest atoms needn't all be bonded.", "host_band_edges_on_r²SCAN's_structure_with_the_mean_potentials_aligned": {"r²SCAN": {"valence_band_top_eV": 0.0, "conduction_band_bottom_eV": 0.29}, "HSE06": {"valence_band_top_eV": -0.31, "conduction_band_bottom_eV": 0.43}}, "host_static_permittivity_in_r²SCAN_principal_values": [49.6, 49.6, 49.6], "r²SCAN": {"moments_and_shares": "within VASP's atomic spheres", "by_charge": {"+3": {"no_atom_moved_in_this_functional": true, "nearest_atoms_Å": {"Si": [2.04, 2.04, 2.06], "Ru": [2.14, 2.14, 2.16, 2.37]}, "largest_move_of_a_host_atom_Å": 0.32, "the_cell's_moment_μB": 0, "highest_filled_orbital": {"eV": -0.15, "percent_on_the_guest": 0}, "lowest_empty_orbital": {"eV": 0.18, "percent_on_the_guest": 0}}}}, "HSE06": {"moments_and_shares": "Hirshfeld's and Voronoi's, in our DFT code", "by_charge": {"+3": {"is_settled": false, "nearest_atoms_Å": {"Si": [2.04, 2.04, 2.06], "Ru": [2.14, 2.14, 2.16, 2.4]}, "largest_move_of_a_host_atom_Å": 0.32, "the_cell's_moment_μB": 0, "highest_filled_orbital": {"eV": -0.22, "percent_on_the_guest": 0}, "lowest_empty_orbital": {"eV": 0.66, "percent_on_the_guest": 1}}, "+2": {"is_settled": false, "nearest_atoms_Å": {"Si": [2.04, 2.04, 2.06], "Ru": [2.14, 2.14, 2.15, 2.4]}, "largest_move_of_a_host_atom_Å": 0.31, "the_cell's_moment_μB": 1, "moment_on_the_guest_μB": 0.0, "highest_filled_orbital": {"eV": 0.09, "percent_on_the_guest": 1}, "lowest_empty_orbital": {"eV": 0.69, "percent_on_the_guest": 0}}}}, "DD-RSH-CAM": {"moments_and_shares": "Hirshfeld's and Voronoi's, in our DFT code", "by_charge": {"+3": {"is_settled": false, "nearest_atoms_Å": {"Si": [2.04, 2.05, 2.06], "Ru": [2.14, 2.14, 2.16, 2.39]}, "largest_move_of_a_host_atom_Å": 0.32, "the_cell's_moment_μB": 0, "highest_filled_orbital": {"eV": -0.17, "percent_on_the_guest": 0}, "lowest_empty_orbital": {"percent_on_the_guest": 1}}, "+2": {"is_settled": false, "nearest_atoms_Å": {"Si": [2.04, 2.04, 2.06], "Ru": [2.14, 2.14, 2.15, 2.39]}, "largest_move_of_a_host_atom_Å": 0.31, "the_cell's_moment_μB": 1, "moment_on_the_guest_μB": 0.0, "highest_filled_orbital": {"eV": 0.06, "percent_on_the_guest": 1}, "lowest_empty_orbital": {"eV": 0.4, "percent_on_the_guest": 0}}}}}, "structure": {"host": {"relaxed_in": "r²SCAN", "relaxed_by": "our DFT code", "cell": {"a": 4.705}, "sites": [["Ru", "4a", 0.1206, 0.1206, 0.1206], ["Si", "4a", 0.4124, 0.4124, 0.4124]], "starting_structure": "a calculated one from the Materials Project"}, "defect_in_r²SCAN": {"supercell_vectors_Å": [[0.0, -4.705, -9.41], [-9.41, 0.0, 4.705], [-4.705, 9.41, 0.0]], "the_16_nearest_atoms_from_the_guest_by_charge_Å": {"+3": [["Si", 1.57, -1.1, 0.7], ["Si", 0.6, 1.6, -1.12], ["Si", -1.13, 0.67, 1.59], ["Ru", -0.82, -1.95, 0.36], ["Ru", 0.33, -0.8, -1.96], ["Ru", -1.97, 0.38, -0.79], ["Ru", 1.33, 1.38, 1.39], ["Ru", 2.72, 0.37, -0.88], ["Ru", 0.32, -0.9, 2.78], ["Ru", -0.92, 2.78, 0.36], ["Si", -1.88, -1.83, -1.85], ["Si", 0.49, -3.37, -1.0], ["Si", -1.03, 0.54, -3.37], ["Si", -3.41, -0.99, 0.52], ["Si", 2.86, -1.82, -1.84], ["Ru", 1.49, -3.25, 1.53]]}}}, "notes": {"on all the methods": ["Charges from +3 to −1 were calculated, in a supercell of 72 atoms whose images lie 10.5 Å apart. There, at one mean-value k-point, away from Γ, VASP relaxed 52 defect structures with PBEsol, and then, with r²SCAN, the best at each charge that the defect held. A relaxation stops, often at its first step in the second functional, once it is predicted to gain under 4 meV more in the first or 8 meV in the second (16 after its first step), and that gain is counted. One that runs out of steps may have up to 50 meV left. The size correction (after Kumagai and Oba) uses a static permittivity of 50. Across a direct gap of only 0.43 eV that permittivity may be too large, and so the correction too small. Of the structures in PBEsol, 12 began from random places, at a charge of +3, and one of these came to no usable end. Where PBEsol left other forms near the best there, the lowest few were relaxed in r²SCAN too. That stage found no clearly lower state that is counted.", "Only its likeliest places and some random ones were calculated, so a lower one may have been missed.", "A guest that takes a host atom's site, and leaves that atom between the others, can count as this defect too, but the search often misses such forms. The values aren't compared with those of the two as separate defects, which may cost less.", "Only the nearest neighbours are listed, so longer bonds may be left out.", "Every value leaves out spin–orbit coupling, which in r²SCAN narrows the host's gap by 0.07 eV (25%).", "The host was relaxed with its symmetry kept. On a coarser k-mesh that both codes took, VASP's gap with the supercell's PAW files differs from our DFT code's in HSE06 by −0.002 eV (−0.3%), and in DD-RSH-CAM by −0.002 eV (−0.4%).", "DD-RSH-CAM's share of exact exchange comes from the electronic permittivity in r²SCAN, and wasn't made self-consistent. Fitted to the screening in the random-phase approximation on r²SCAN's bands, its inverse range is 1.54 Å⁻¹.", "The search can still miss a lower structure. In 91 settled defects of a random sample, twelve further random starting structures at each charge that they held lowered the least energy at some Fermi level by over 0.1 eV in 11, in r²SCAN's first supercell. The median of those falls was 0.4 eV (17% of the gap), and the largest 1.9 eV. Counting unstable charges too, 27 of 424 states fell by over 0.1 eV. This record's values include no such further random structures.", "To scale any error here, 0.1 eV is 13% of this crystal's gap in HSE06. The tests and other runs of ours that the methods' notes cite mostly used earlier builds of the programs."], "on r²SCAN": ["Aligned by the mean electrostatic potential, HSE06's valence-band top lies 0.31 eV below r²SCAN's, and its conduction-band bottom 0.14 eV above r²SCAN's, whose gap is 0.29 eV with the supercell's settings. Unless it is said below, a deep level stays put while those edges move, so its depth changes by that edge's shift.", "With r²SCAN, VASP also relaxed the states that are stable or nearly so in a larger supercell, of 160 atoms whose images lie 14.1 Å apart, and corrected them likewise. That changed their energies by +0.01 eV at +3. In that cell they and the perfect crystal were last relaxed with four k-points in place of one, which by itself changed their energies by up to 0.01 eV. The results include those changes, while the structures are the first cell's. Any other charge takes the change of the nearest one that was repeated. Counting from the valence-band top, the first cell alone gave (+3/+2) shallow, about 0.1 eV from the conduction-band bottom by a hydrogen-like model; (+2/+1) shallow, about 0.045 eV from the conduction-band bottom by a hydrogen-like model; (+1/0) shallow, about 0.011 eV from the conduction-band bottom by a hydrogen-like model.", "The level (+3/+2) is shallow: no deeper state of its electron was found by a search that began in PBEsol, and a hydrogen-like model with a calculated band mass of 2 free-electron masses binds it by roughly 0.1 eV. The level (+2/+1) is shallow: no deeper state of its electron was found by a search that began in PBEsol, and a hydrogen-like model with a calculated band mass of 2 free-electron masses binds it by roughly 0.045 eV. The level (+1/0) is shallow: no deeper state of its electron was found by a search that began in PBEsol, and a hydrogen-like model with a calculated band mass of 2 free-electron masses binds it by roughly 0.011 eV.", "At a charge of +3, it has 3 Si at 2.05 Å and 4 Ru at 2.14 to 2.37 Å.", "From its element at 0 K, whatever else that would form, it costs 0.06 eV less.", "These further numbers aren't settled. A state at a charge of +1 isn't counted, since some of the charge is in a band. If it is counted, then by r²SCAN's own states, at +3 and +1, (+3/+1) lies 0.16 eV below the conduction-band bottom. A carrier in a wide orbital is counted from its band edge there, and moves with it from r²SCAN to HSE06. The energy of so spread an electron depends on the cell. At its one k-point, the perfect crystal's lowest empty level lies 0.01 eV above the conduction-band bottom.", "The chemical potentials rest on energies at 0 K in r²SCAN, by our DFT code, of the elements, the host and any competing phases, each relaxed within its symmetry and searched for lower magnetic states in small cells. Those phases were picked from lists of known and predicted crystals by earlier calculations and learned potentials' estimates, so one may have been missed. Unmeasured cells that seem to be only the host with a little of the guest weren't counted.", "The potentials depend on a compound of which our lists have no measured structure. If it isn't really so stable, the defect would usually cost less."], "on HSE06": ["Our DFT code then relaxed the perfect cell and two of the defect's structures in HSE06, on the same lattice. The perfect cell's atoms moved by up to 0.02 Å, which gained 0.09 eV, and the defect's structures were given the same moves beforehand. The valence-band top and the gap of 0.74 eV are HSE06's by our DFT code for the crystal's own cell, whose atoms were relaxed likewise, but on a k-mesh and with its symmetry kept. That hardly changed the gap.", "A carrier that is widely spread in r²SCAN isn't shown to be localised in the hybrid. Such an electron's level is less sure.", "At each structure's end our DFT code searched for a lower electronic state, with the net spin free. The atoms were held in that search, so it can miss a state that is lower only once they have moved. For the states that count it found none more than 0.03 eV lower.", "With r²SCAN, VASP also relaxed the states that are stable or nearly so in a larger supercell, of 160 atoms whose images lie 14.1 Å apart, and corrected them likewise. That changed their energies by +0.01 eV at +3. In that cell they and the perfect crystal were last relaxed with four k-points in place of one, which by itself changed their energies by up to 0.01 eV. HSE06 wasn't run in that cell, and its energies at those charges are given the same changes. Any other charge takes the change of the nearest one that was repeated.", "As the Fermi level rises through the gap, the defect's charge seems to go from +3 to +2, then +1, then 0. (+3/+2) lies 0.30 eV above the valence-band top and 0.44 eV below the conduction-band bottom. (+2/+1) isn't settled: at a charge of +1, a further electron may well be held like the one before it, but this method can't show by how much. (+1/0) isn't settled: at a charge of +1, a further electron may well be held like the one before it, but this method can't show by how much. It isn't known whether the defect can turn negative.", "Counting from the valence-band top, the study from r²SCAN's energies, in the same gap, has (+3/+2) shallow, about 0.1 eV from the conduction-band bottom by a hydrogen-like model; (+2/+1) shallow, about 0.045 eV from the conduction-band bottom by a hydrogen-like model; (+1/0) shallow, about 0.011 eV from the conduction-band bottom by a hydrogen-like model.", "At a charge of +3, it has 3 Si at 2.05 Å and 4 Ru at 2.14 to 2.40 Å. At a charge of +2, with one unpaired electron and 55% of the atoms' spin on three Ru, it has 3 Si at 2.05 Å and 4 Ru at 2.14 to 2.40 Å.", "The defect's own relaxation in HSE06 gained 0.02 eV at +3 and 0.04 eV at +2.", "The following capture's numbers are only for information, and aren't settled, since a carrier has a wide orbital, which so small a cell confines. At a charge of +3 the defect can capture an electron from the conduction-band bottom, which frees 0.44 eV. The atoms then move, by 1.0 amu^½ Å in mass-weighted distance, and give 0.09 eV to phonons, so the emission peaks at 0.36 eV. By the forces that set off that motion, the phonons' mean energy is 32 meV, and so the Huang–Rhys factor is 2.7. That makes the band 0.12 eV wide at half its height in the cold, and 0.17 eV at 300 K. The two states' parabolas cross 0.37 eV up, which is the classical barrier to capture without light. Any error in HSE06's gap passes into these energies.", "That near the valence-band top, and at so high a charge, (+3/+2) may not lie in the gap at all, given the error of the correction for the cell's size."], "on DD-RSH-CAM": ["Our DFT code then relaxed the perfect cell and two of the defect's structures in DD-RSH-CAM, on the same lattice. The perfect cell's atoms moved by up to 0.01 Å, which gained 0.03 eV, and the defect's structures were given the same moves beforehand. The valence-band top and the gap of 0.47 eV are DD-RSH-CAM's by our DFT code for the crystal's own cell, whose atoms were relaxed likewise, but on a k-mesh and with its symmetry kept. That hardly changed the gap. DD-RSH-CAM's share of exact exchange falls from 100% at short range to 3% at long range, which is the inverse of the crystal's electronic permittivity, and is half way between at 0.3 Å. Where a band edge is made of d levels whose shell isn't full, DD-RSH-CAM's gap can be far too wide: by 1 to 3 eV in the monoxides from MnO to NiO (Liu et al., 2020, J. Phys.: Condens. Matter 32, 015502). In our tests it is 0.7 eV too wide in TiO₂, whose shell is empty, and in LiCoO₂, whose cobalt has no moment, it is 6.5 eV where HSE06 gives 4.2.", "A carrier that is widely spread in r²SCAN isn't shown to be localised in the hybrid. Such an electron's level is less sure.", "At each structure's end our DFT code searched for a lower electronic state, with the net spin free. The atoms were held in that search, so it can miss a state that is lower only once they have moved. For the states that count it found none more than 0.03 eV lower.", "With r²SCAN, VASP also relaxed the states that are stable or nearly so in a larger supercell, of 160 atoms whose images lie 14.1 Å apart, and corrected them likewise. That changed their energies by +0.01 eV at +3. In that cell they and the perfect crystal were last relaxed with four k-points in place of one, which by itself changed their energies by up to 0.01 eV. DD-RSH-CAM wasn't run in that cell, and its energies at those charges are given the same changes. Any other charge takes the change of the nearest one that was repeated.", "As the Fermi level rises through the gap, the defect's charge seems to go from +3 to +2, then +1, then 0. (+3/+2) lies 0.11 eV above the valence-band top and 0.36 eV below the conduction-band bottom. (+2/+1) isn't settled: at a charge of +1, a further electron may well be held like the one before it, but this method can't show by how much. (+1/0) isn't settled: at a charge of +1, a further electron may well be held like the one before it, but this method can't show by how much. It isn't known whether the defect can turn negative.", "Counting from the valence-band top, the study from r²SCAN's energies, in HSE06's gap of 0.7 eV, has (+3/+2) shallow, about 0.1 eV from the conduction-band bottom by a hydrogen-like model; (+2/+1) shallow, about 0.045 eV from the conduction-band bottom by a hydrogen-like model; (+1/0) shallow, about 0.011 eV from the conduction-band bottom by a hydrogen-like model.", "At a charge of +3, it has 3 Si at 2.05 Å and 4 Ru at 2.14 to 2.39 Å. At a charge of +2, with one unpaired electron and 45% of the atoms' spin on three Ru, it has 3 Si at 2.05 Å and 4 Ru at 2.14 to 2.39 Å.", "The defect's own relaxation in DD-RSH-CAM gained 0.02 eV at +3 and 0.02 eV at +2.", "That near the valence-band top, and at so high a charge, (+3/+2) may not lie in the gap at all, given the error of the correction for the cell's size."]}, "run_times": ["HSE06 single point, with a search for lower states, in our DFT code, 2 runs (72 to 73 atoms): 513 to 882 s each on 8 vCPUs (AMD EPYC, Intel Xeon).", "HSE06 relaxation, with a search for lower states, in our DFT code, 3 runs (72 to 73 atoms): 204 to 3,675 s each on 8 vCPUs (AMD EPYC, Intel Xeon).", "HSE06 band edges of the host in our DFT code (8 atoms): 9 s on 16 vCPUs (AMD EPYC).", "HSE06 relaxation of the host's own cell in our DFT code (8 atoms): 15 s on 8 vCPUs (AMD EPYC).", "HSE06 band edges of the host in our DFT code (8 atoms): 16 s on 8 vCPUs (Intel Xeon).", "DD-RSH-CAM single point, with a search for lower states, in our DFT code (72 atoms): 445 s on 8 vCPUs (AMD EPYC).", "DD-RSH-CAM relaxation, with a search for lower states, in our DFT code, 3 runs (72 to 73 atoms): 236 to 3,924 s each on 8 vCPUs (AMD EPYC, Intel Xeon).", "DD-RSH-CAM band edges of the host in our DFT code (8 atoms): 11 s on 16 vCPUs (AMD EPYC).", "DD-RSH-CAM relaxation of the host's own cell in our DFT code (8 atoms): 20 s on 8 vCPUs (AMD EPYC).", "DD-RSH-CAM band edges of the host in our DFT code (8 atoms): 23 s on 8 vCPUs (AMD EPYC).", "HSE06 single point of a reference in our DFT code (12 atoms): 17 s on 8 vCPUs (AMD EPYC).", "r²SCAN single point, with a search for lower states, in our DFT code, 2 runs (72 to 73 atoms): 84 to 389 s each on 8 vCPUs (AMD EPYC, Intel Xeon).", "r²SCAN single point of a reference in our DFT code (12 atoms): 4 s on 8 vCPUs (AMD EPYC)."]}